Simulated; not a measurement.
{"material": "amorphous Sb₃₄In₁₄S₅₂", "family": "infrared chalcogenide glasses", "design": {"base": "S", "second": "In", "second_percent": 14, "third": "Sb", "third_percent": 34, "fourth": null, "fourth_percent": 0}, "nominal_atomic_percent": {"In": 14.0, "S": 52.0, "Sb": 34.0}, "method": "One cell of this glass, which learned potentials quenched from the melt and DFT then relaxed. One cell's values scatter about the glass's. The melts were cooled under a load, which was chosen to bring six trial glasses near their measured densities. So fast a quench leaves more disorder than a real glass has, and the composition may really crystallise or unmix. VASP then calculated the cells in r²SCAN+rVV10 at one k-point, without spin. A cell counts as relaxed if no force is over 0.15 eV/Å. A learned potential proposes how the ions follow a strain or a field, and directions in which it slides are pinned. That can leave one cell's modulus a fifth too high. The moduli are Voigt's averages, an upper bound. Neighbours are counted within 0.4 Å of the sum of their covalent radii but not across four-membered rings, and their means are over the atoms. The mean bond length averages each kind of bond's median. The formation energy is from the elements' crystals and molecules, whose runs had their own cutoff and k-meshes, with no correction. The electrons' responses are plain r²SCAN's. The spectrum is of independent electrons on a finer mesh, with the empty bands raised by HSE06's shift. Tauc's line is fitted where α is 100,000 to 400,000 per cm. The index is at 1550 nm, from that spectrum alone. The index leaves out the defects' absorption, below the Tauc gap or under 0.25 eV in r²SCAN. A nearly gapless cell's index can be a fifth from the others'.", "check_against_measurements": {"summary": "Against measurements on chalcogenide films and glasses, this method's mean error, and its root-mean-square error in a change, were: density 3% low and 4% (32 cases, and 1 with no value); Young's modulus 14% low and 20% (32 cases); index 7% high and 11% (18 cases); dielectric constant κ 4% high and 24% (8 cases, and 2 with no value); Tauc gap 22% low and 29% (27 cases). Over amorphous materials of all sorts, they were 1% high and 2% for 50 bond lengths, and 1% high and 13% for 53 coordination numbers. Between like materials the Tauc gap did no better than predicting no change. There were too few cases to judge dielectric constant κ. No formation energy or thermal conductivity was compared.", "properties": {"density": {"bar": "met", "least_change_taken_as_resolved": "10%"}, "Young's modulus": {"bar": "missed, with an error in a change of 20%, against a bar of 13% and 44% for predicting no change", "least_change_taken_as_resolved": "22%"}, "refractive index": {"bar": "missed, with an error in a change of 11%, against a bar of 3.5% and 22% for predicting no change", "least_change_taken_as_resolved": "13%"}, "mean bond length": {"bar": "missed, with an error in a change of 2.7% among films, against a bar of 2% and 22% for predicting no change", "least_change_taken_as_resolved": "4%"}, "mean coordination number": {"bar": "missed, with an error in a change of 13% (15% among films), against a bar of 10% and 69% for predicting no change", "least_change_taken_as_resolved": "17%"}}, "failed": {"Tauc gap, between like materials": "an error in a change of 29%, against a bar of 9% and 24% for predicting no change"}}, "atoms_in_the_cell": {"In": 14, "S": 52, "Sb": 34}, "density_g_per_cm3": 4.629, "youngs_modulus_gpa": 31.99, "mean_coordination": 3.08, "mean_bond_length_angstrom": 2.592, "formation_energy_ev_per_atom": -0.29, "bulk_modulus_gpa": 25.404, "shear_modulus_gpa": 12.398, "failures": [], "structure_from_the_learned_potential": {"cubic_cell_side_angstrom": 13.704, "positions_angstrom": {"In": [[0.493, 7.757, 12.424], [10.532, 10.141, 4.502], [8.958, 6.403, 5.233], [3.898, 12.758, 4.807], [10.4, 3.132, 4.22], [1.422, 3.902, 5.072], [0.566, 9.613, 9.082], [1.552, 5.644, 9.591], [1.458, 2.019, 8.48], [8.123, 5.108, 9.216], [11.762, 4.812, 7.662], [6.986, 8.774, 11.16], [9.014, 1.523, 7.138], [2.739, 7.432, 6.268]], "S": [[13.073, 2.178, 0.135], [2.614, 6.31, 11.871], [12.761, 12.071, 0.427], [2.414, 13.523, 9.263], [12.412, 11.383, 5.558], [7.324, 2.777, 8.99], [13.012, 13.667, 10.899], [2.815, 7.734, 8.752], [2.362, 1.085, 0.347], [11.925, 10.729, 9.341], [12.901, 2.976, 4.156], [9.529, 2.618, 1.952], [11.214, 7.157, 6.421], [0.357, 13.563, 3.19], [2.048, 7.951, 2.599], [7.478, 3.506, 12.62], [0.67, 8.697, 5.924], [6.232, 11.34, 4.107], [4.797, 7.94, 4.916], [8.752, 10.533, 10.583], [6.948, 1.237, 5.738], [8.254, 7.302, 12.702], [3.229, 3.614, 9.301], [9.817, 0.027, 8.944], [10.063, 11.765, 2.561], [6.15, 6.217, 10.428], [6.955, 13.682, 11.31], [3.539, 5.063, 5.723], [13.216, 7.351, 10.048], [0.452, 5.186, 7.201], [12.687, 2.26, 8.239], [5.428, 8.953, 1.579], [10.391, 0.731, 5.058], [10.499, 4.886, 9.816], [8.0, 7.002, 7.586], [5.279, 13.019, 1.29], [8.431, 8.577, 4.016], [0.401, 3.712, 11.01], [11.999, 8.543, 3.11], [11.491, 9.074, 12.963], [7.1, 4.803, 4.718], [10.507, 5.568, 3.355], [1.246, 10.051, 11.597], [2.183, 3.876, 2.656], [2.579, 11.161, 0.897], [10.194, 0.515, 13.034], [9.731, 3.893, 6.526], [6.062, 9.358, 8.829], [9.166, 10.965, 6.593], [5.458, 10.478, 12.203], [1.941, 1.645, 5.983], [3.672, 10.93, 7.017]], "Sb": [[1.662, 4.346, 13.097], [4.35, 11.025, 9.574], [10.724, 7.258, 11.195], [1.196, 12.315, 12.772], [13.044, 6.988, 4.735], [11.314, 5.058, 12.998], [13.455, 6.05, 0.826], [9.977, 9.441, 8.741], [13.202, 0.811, 5.344], [3.866, 9.552, 3.363], [11.903, 2.105, 11.671], [8.592, 11.1, 0.652], [9.137, 5.0, 1.354], [0.785, 11.313, 4.272], [5.023, 3.127, 12.975], [4.441, 0.236, 12.885], [3.021, 1.585, 2.676], [5.635, 2.743, 2.024], [6.609, 12.784, 8.999], [8.201, 13.101, 4.13], [8.499, 1.888, 11.061], [11.677, 0.598, 1.362], [7.062, 9.728, 5.78], [12.218, 13.411, 8.594], [3.772, 9.201, 13.501], [4.886, 3.811, 7.465], [9.632, 8.371, 0.795], [4.975, 0.749, 7.215], [7.436, 0.562, 1.483], [0.388, 9.65, 1.853], [5.441, 6.955, 8.191], [1.51, 11.949, 7.561], [6.328, 5.473, 2.559], [10.724, 11.592, 12.39]]}}, "structure_relaxed_by_dft": {"cubic_cell_side_angstrom": 13.856, "positions_angstrom": {"In": [[0.46, 7.915, 12.597], [10.652, 10.228, 4.504], [8.983, 6.443, 5.32], [4.0, 12.876, 5.048], [10.49, 3.197, 4.21], [1.554, 4.018, 5.156], [0.536, 9.588, 9.064], [1.633, 5.687, 9.592], [1.67, 1.981, 8.446], [8.288, 5.038, 9.237], [11.922, 4.775, 7.676], [7.091, 8.79, 11.193], [9.136, 1.55, 7.23], [3.022, 8.179, 6.51]], "S": [[13.156, 2.322, 0.312], [2.637, 6.436, 11.893], [12.88, 12.209, 0.321], [2.423, 13.576, 9.324], [12.51, 11.599, 5.511], [7.449, 2.726, 9.043], [12.962, 13.777, 11.143], [2.681, 7.959, 9.01], [2.408, 1.096, 0.302], [12.057, 10.768, 9.292], [13.028, 3.187, 4.428], [9.475, 2.598, 1.988], [11.316, 7.172, 6.494], [0.221, 13.835, 3.209], [2.092, 8.185, 2.689], [7.647, 3.463, 12.778], [0.646, 8.926, 6.079], [6.356, 11.491, 4.256], [5.0, 8.231, 4.868], [8.865, 10.6, 10.699], [7.031, 1.113, 5.887], [8.24, 7.381, 12.908], [3.317, 3.743, 9.167], [10.051, 0.04, 9.014], [10.158, 11.833, 2.548], [6.329, 6.173, 10.485], [7.052, 0.06, 11.457], [3.427, 5.566, 5.782], [13.326, 7.347, 10.24], [0.437, 5.279, 7.306], [13.008, 2.254, 8.421], [5.456, 9.003, 1.489], [10.558, 0.805, 5.09], [10.686, 4.89, 9.874], [8.018, 7.035, 7.689], [5.306, 13.076, 1.427], [8.529, 8.674, 4.127], [0.679, 3.615, 11.237], [12.186, 8.628, 3.193], [11.638, 9.087, 12.992], [7.017, 4.828, 5.01], [10.35, 5.617, 3.328], [1.156, 10.209, 11.598], [2.189, 3.864, 2.699], [2.572, 11.26, 0.842], [10.088, 0.344, 13.206], [9.833, 3.931, 6.589], [6.076, 9.421, 8.954], [9.31, 11.116, 6.689], [5.516, 10.576, 12.293], [2.054, 1.693, 5.958], [3.631, 10.842, 7.021]], "Sb": [[1.876, 4.502, 13.262], [4.512, 11.067, 9.885], [10.966, 7.271, 11.178], [0.893, 12.563, 12.501], [13.235, 7.164, 4.889], [11.425, 5.275, 13.238], [13.725, 6.065, 0.815], [10.032, 9.605, 8.724], [13.31, 0.936, 5.416], [3.972, 9.8, 3.257], [12.244, 2.847, 11.932], [8.742, 11.092, 0.66], [8.834, 4.953, 1.436], [0.735, 11.591, 4.247], [5.243, 3.016, 13.234], [4.506, 0.163, 13.163], [2.932, 1.522, 2.689], [5.652, 2.607, 2.177], [6.805, 12.733, 9.199], [8.285, 13.192, 4.329], [8.704, 1.844, 11.172], [11.686, 0.572, 1.206], [7.137, 9.805, 5.883], [12.477, 13.585, 8.758], [3.744, 9.356, 13.614], [4.89, 4.021, 7.102], [9.783, 8.387, 0.691], [5.165, 0.442, 7.489], [7.49, 0.448, 1.647], [0.464, 9.867, 1.816], [5.538, 6.72, 8.213], [1.507, 11.983, 7.621], [6.147, 5.345, 2.822], [10.789, 11.727, 12.47]]}}, "run_times": ["melt and quench on a learned NEP in LAMMPS, and an anneal on PET-MAD-S 1.6, 6 runs (100 atoms): 1,107 to 1,873 s each on 4 vCPUs (AMD EPYC).", "r²SCAN+rVV10 relaxation in VASP, 6 runs (100 atoms): 739 to 1,896 s each on 16 vCPUs (AMD EPYC).", "r²SCAN response to a field in VASP, 4 runs (100 atoms): 1,490 to 3,519 s each on 16 vCPUs (AMD EPYC, Intel Xeon).", "r²SCAN+rVV10 force constants in VASP, 4 runs (100 atoms): 483 to 1,017 s each on 16 vCPUs (AMD EPYC).", "r²SCAN+rVV10 elastic constants in VASP, 6 runs (100 atoms): 685 to 1,994 s each on 16 vCPUs (AMD EPYC).", "HSE06 levels in VASP, 4 runs (100 atoms): 157 to 176 s each on 16 vCPUs (AMD EPYC).", "r²SCAN optical spectrum in VASP, 4 runs (100 atoms): 384 to 606 s each on 16 vCPUs (AMD EPYC)."]}